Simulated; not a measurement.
{"formula": "TaOBrCl2", "space_group": "C2/m", "property": "Bader charges", "method": {"name": "r²SCAN+rVV10, with Bader's analysis of the density", "program": "our DFT code", "known_error": "In our tests on over 100 crystals, our DFT code's and VASP's mean charges of an element differed by 0.01 e in the median, and by about 0.3 e at most, in perchlorates, where our DFT code's match a calculation with all the electrons."}, "notes": ["Sites are numbered by element in the order of the structure's list, and are given only where an element's atoms differ by 0.05 e or more.", "A Bader charge is not an oxidation state: in a salt it's usually smaller, and in an alloy it also counts how the atoms share the space.", "Our own script averages the atoms' charges, and gives any maximum of the density on a bond between two like atoms of a non-metal or metalloid to those atoms.", "The values leave out spin–orbit coupling.", "The remaining notes are on the crystal's structure and ground state.", "The gap of a halide in r²SCAN+rVV10 is typically 25 to 35% too narrow, by our tests."], "values": {"mean_charges_e": {"Ta": 2.71, "O": -1.17, "Br": -0.43, "Cl": -0.56}, "charges_of_unlike_sites_e": {"Cl1": -0.61, "Cl2": -0.51}, "mean_basin_volumes_Å3": {"Ta": 10.6, "O": 14.4, "Br": 35.6, "Cl": 28.7}}, "structure": {"cell": {"a": 12.675, "b": 3.799, "c": 10.982, "beta": 116.68}, "sites": [["Ta", "4i", 0.1173, 0, 0.1906], ["O", "4i", 0.3974, 0, 0.8299], ["Br", "4i", 0.0976, 0, 0.4004], ["Cl", "4i", 0.106, 0, 0.9529], ["Cl", "4i", 0.3176, 0, 0.2779]], "relaxed_in": "r²SCAN+rVV10", "starting_structure": "a calculated one from the Open Quantum Materials Database"}, "ground_state": {"method": "r²SCAN+rVV10", "program": "our DFT code", "energy_above_hull_meV_per_atom": 0, "magnetic_order": "none"}, "run_times": {"this_property": ["Our DFT code, r²SCAN+rVV10 single point with Bader charges (10 atoms, 180 k-points): 8 s on 16 vCPUs (Intel Xeon)."]}}